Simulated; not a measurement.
{"formula": "HgGeWO6", "space_group": "P312", "property": "relaxed structure and formation energy", "method": {"name": "r²SCAN", "program": "our DFT code", "known_error": "On oxides and halides in our tests, it missed measured formation enthalpies by 0.07 eV per atom and volumes by 1% on average. Its competing phases and elements may have used any of our builds. Put on one zero, their energies agreed within 0.13 meV per atom in nine of ten, but about one magnetic run in fifty ended in another state."}, "notes": ["A learned potential took the relaxation's first steps, and DFT finished it. No distortion of lower symmetry was looked for, except any that an order of spins or orbitals brings, so the crystal may be unstable against one.", "The values with spin–orbit coupling rest on a further run, with no atom moved. All the others leave it out. In our tests on six compounds, our DFT code and VASP differed by 0.01 eV per atom on average in the coupling's effect on the formation energy.", "The hull is built from a list of measured and predicted phases of these elements, in the same method. Most of those were relaxed by a learned potential and then loosely by DFT, which in a few left the potential's cell as it was.", "In our tests the cohesive energies of 22 transition metals missed by 0.4 eV per atom on average, and a compound carries its elements' errors in proportion.", "Our list of phases has no other structure of this formula, so none was compared.", "The gap in r²SCAN is typically 20 to 30% too narrow, by our tests."], "values": {"formation_energy_eV_per_atom": -1.646, "energy_above_hull_meV_per_atom": 100, "cohesive_energy_eV_per_atom": 4.91, "band_gap_eV": 2.08, "gap_is_direct": false, "least_direct_gap_eV": 2.59, "density_g_per_cm3": 8.32, "volume_Å3_per_atom": 12.26, "magnetic_order": "none", "formation_energy_with_spin_orbit_eV_per_atom": -1.634, "band_gap_with_spin_orbit_eV": 2.01, "least_direct_gap_with_spin_orbit_eV": 2.51, "dimensions_of_bonding": 3, "is_polar": false, "nearest_neighbours_Å": {"Ge–O": 1.89, "W–O": 1.92, "Hg–O": 2.39}, "neighbours": {"Hg": "6 O at 2.39 Å [HgO₆ octahedron]", "Ge": "6 O at 1.89 Å [GeO₆ octahedron, angles 80 to 96°]", "W": "6 O at 1.92 Å [WO₆ octahedron, angles 78 to 96°]", "O": "1 Ge at 1.89 Å, 1 W at 1.92 Å (Ge–O–W 101°) and 1 Hg at 2.39 Å"}, "shortest_distances_of_other_pairs_Å": {"Ge–W": 2.94, "Hg–Ge": 3.83, "Hg–W": 3.83}, "lowest_mixture_of_other_formulas": [{"formula": "HgWO4", "space_group": "Pbcn", "share_of_atoms": 0.667, "formation_energy_eV_per_atom": -1.71, "structure_is_from": "Alexandria"}, {"formula": "GeO2", "space_group": "P4_2/mnm", "share_of_atoms": 0.333, "formation_energy_eV_per_atom": -1.818, "structure_is_from": "the Materials Project"}], "energy_above_that_mixture_meV_per_atom": 100}, "structure": {"cell": {"a": 5.095, "c": 4.909}, "sites": [["Hg", "1a", 0, 0, 0], ["Ge", "1d", "1/3", "2/3", 0.5], ["W", "1f", "2/3", "1/3", 0.5], ["O", "6l", 0.004, 0.3807, 0.2872]], "relaxed_in": "r²SCAN", "before_relaxation": {"source": "a calculated one from the Alexandria database", "space_group": "P312", "cell": {"a": 5.182, "c": 5.017}, "sites": [["Hg", "1a", 0, 0, 0], ["Ge", "1d", "1/3", "2/3", 0.5], ["W", "1f", "2/3", "1/3", 0.5], ["O", "6l", 0.0045, 0.3797, 0.2885]]}}, "notes_on_the_results": {"notes": ["Through its 6 O, Hg shares corners with 6 Ge and 6 W. Through its 6 O, Ge shares edges with 3 W, and corners with 6 Hg. Through its 6 O, W shares edges with 3 Ge, and corners with 6 Hg.", "The formation energy is relative to solid Hg, diamond Ge, bcc W and O₂ molecules.", "The HgWO₄ in the mixture lies 5 meV per atom below a measured form, which is in space group C2/c (COD 2010794).", "No moments survive from a start with parallel spins.", "The band gap is indirect, from a point near k = (0.34, 0.31, 0.15) to Γ. The least direct gap lies at M. Here k is in the reciprocal axes of the conventional cell."]}, "run_times": {"relaxation_and_ground_state": ["The learned potential PET-MAD, first guess at the structure, which DFT may not use (9 atoms): 13 s on 4 vCPUs (Intel Xeon).", "Our DFT code, r²SCAN single point, 3 runs (9 atoms): from 5 s (4×4×4 k-mesh) to 13 s (8×8×8 k-mesh) on 4 vCPUs (Intel Xeon), summing to 28 s.", "Our DFT code, r²SCAN relaxation (9 atoms, 96 k-points, 5 steps): 12 s on 4 vCPUs (Intel Xeon).", "Our DFT code, r²SCAN single point with band energies, 3 runs (9 atoms, 96 k-points): from 8 s (bands at 25 k-points) to 14 s (bands at 82 k-points) on 4 vCPUs (Intel Xeon), summing to 31 s.", "Our DFT code, r²SCAN+SOC single point with band energies (9 atoms, 4×4×4 k-mesh, bands at 10 k-points): 11 s on 4 vCPUs (Intel Xeon).", "Together these used 6.3 vCPU-minutes."]}}